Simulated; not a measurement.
{"formula": "Co2PdSi2", "space_group": "P4/mbm", "property": "band gap", "method": {"name": "HSE06, without phonons or spin–orbit coupling", "program": "dft", "known_error": "In our tests HSE06 closed several narrow gaps, of up to 0.3 eV, and an optical one of 0.75 eV. A zero can also be false where the real crystal has a lower symmetry."}, "notes": ["The remaining notes are on the crystal's structure and ground state.", "r²SCAN puts the magnetic metals Cr, Fe and Co too low in energy beside many of their compounds, so one that has been made can seem unstable, most of all where that element is among its competing phases."], "caution": "The crystal's structure or ground state is in some doubt; see the notes after the results.", "structure": {"cell": {"a": 6.607, "c": 2.646}, "sites": [["Co", "4g", 0.1429, 0.6429, 0], ["Pd", "2b", 0, 0, 0.5], ["Si", "4h", 0.3507, 0.8507, 0.5]], "relaxed_in": "r²SCAN", "starting_structure": "a calculated one from the Alexandria database"}, "values": {"band_gap_eV": 0.0, "sizes_of_the_largest_moments_within_atomic_spheres_μB": {"Co": 0.89}}, "ground_state": {"method": "r²SCAN", "program": "dft", "energy_above_hull_meV_per_atom": 82, "band_gap_eV": 0.0, "magnetic_order": "antiferromagnetic", "kind_of_order_is_decided_in_this_method": false}, "notes_on_the_results": {"notes": ["The remaining notes are on the crystal's structure and ground state.", "The magnetic order is undecided, since the lowest states are too close to rank with confidence. DFT often gives a metal weak moments that the real one lacks, so this one's may not be real."]}, "run_times": {"this_property": ["HSE06 single point with band energies (10 atoms, 162 k-points, bands at 11 k-points, spin-polarised): 65 s on 16 vCPUs (Intel Xeon).", "HSE06 single point (10 atoms, 162 k-points, spin-polarised): 54 s on 16 vCPUs (Intel Xeon).", "Together these used 32 vCPU-minutes."]}}